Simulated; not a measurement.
{"formula": "MgSb2O2(PO4)2", "space_group": "P1", "property": "band gap", "method": {"name": "HSE06, without phonons or spin–orbit coupling, but for the values that name the coupling", "program": "dft", "known_error": "In our tests on 31 oxides and halides of Zn, Cd, Ga, In, Ge, Sn or Sb, HSE06's gap was nearly always narrower than the measured one, by 0.55 eV on average."}, "notes": ["HSE06's band edges were sought on its k-mesh, at points where the ground state's bands lie at or near their edges, and where its own levels pointed to a narrower gap. So a place that symmetry doesn't fix is usually taken from those bands, and is only rough.", "The change that spin–orbit coupling makes to the gap is from HSE06 made self-consistent with it.", "Coordinates of k are in the reciprocal axes of the conventional cell."], "caution": "The crystal's structure or ground state is in some doubt; see the notes after the results.", "structure": {"cell": {"a": 5.412, "b": 5.403, "c": 7.944, "alpha": 105.78, "beta": 108.21, "gamma": 93.18}, "sites": [["Mg", "1a", 0, 0, 0], ["Sb", "1a", 0.2627, 0.5949, 0.7933], ["Sb", "1a", 0.2805, 0.6499, 0.3492], ["P", "1a", 0.5624, 0.2006, 0.0175], ["P", "1a", 0.9112, 1.0099, 0.5657], ["O", "1a", 0.017, 0.8879, 0.7267], ["O", "1a", 0.0559, 0.9284, 0.4254], ["O", "1a", 0.1518, 0.6816, -0.0003], ["O", "1a", 0.342, 0.5389, 0.5716], ["O", "1a", 0.3587, 0.2132, 0.1107], ["O", "1a", 0.5015, 0.3497, 0.87], ["O", "1a", 0.5719, 0.9079, 0.9093], ["O", "1a", 0.6156, 0.9263, 0.4713], ["O", "1a", 0.8485, 0.2858, 0.1429], ["O", "1a", 0.9533, 0.3065, 0.6511]], "relaxed_in": "r²SCAN", "starting_structure": "a calculated one from the Materials Project"}, "values": {"band_gap_eV": 3.91, "gap_type": "indirect", "valence_top_at": "near k = (0.4, 0.04, 0.13)", "conduction_bottom_at": "zone-boundary point k = (0, 0, 0.5)", "least_direct_gap_eV": 4.06, "least_direct_gap_at": "zone-boundary point k = (0, 0, 0.5)", "band_gap_with_spin_orbit_eV": 3.9, "least_direct_gap_with_spin_orbit_eV": 4.05}, "ground_state": {"method": "r²SCAN", "program": "dft", "energy_above_hull_meV_per_atom": 125, "band_gap_eV": 3.08, "band_gap_with_spin_orbit_eV": 3.07, "magnetic_order": "none"}, "notes_on_the_results": {"notes": ["The remaining notes are on the crystal's structure and ground state.", "Learned potentials relaxed some other structures of this formula and put them higher, and DFT didn't calculate them, so one may still be lower."]}, "run_times": {"this_property": ["HSE06 single point with band energies, 2 runs (15 atoms): 12 s (18 k-points, bands at 1 k-point) and 23 s (36 k-points, bands at 7 k-points) on 16 vCPUs (AMD EPYC).", "HSE06+SOC single point with band energies (15 atoms, 18 k-points, bands at 1 k-point): 74 s on 16 vCPUs (AMD EPYC).", "Together these used 29 vCPU-minutes."]}}